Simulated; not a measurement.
{"formula": "Fe3Sn2S2", "space_group": "R-3m", "property": "plasma frequency and Fermi velocity", "method": {"name": "r²SCAN", "program": "The DFT code and BoltzTraP2 26.3.1", "known_error": "In our tests on 28 metals, its plasma frequencies missed the measured ones by 13% in the median and were mostly too high, most of all in the magnets Fe and FeSn, at 1.7 and 2.6 times the measured."}, "notes": ["BoltzTraP2 interpolated the bands from 189 irreducible k-points. The sums over the Fermi surface are at 300 K, without spin–orbit coupling. The plasma frequency is Drude's, unscreened. All electrons are taken to have one mean free path λ, which isn't calculated. Correlations that make electrons heavier are left out.", "These are the figures of the magnetic order that is given, and can change much with that order.", "The remaining notes are on the crystal's structure and ground state.", "r²SCAN can give a metal moments that are too large, or that the real one lacks, and can choose the wrong order.", "r²SCAN puts the magnetic metals Cr, Fe and Co too low in energy beside many of their compounds, so this crystal's energy above the hull may be too high."], "structure": {"cell": {"a": 5.5, "c": 13.636}, "sites": [["Fe", "9d", 0.5, 0, 0.5], ["Sn", "3a", 0, 0, 0], ["Sn", "3b", 0, 0, 0.5], ["S", "6c", 0, 0, 0.2839]], "relaxed_in": "r²SCAN", "starting_structure": "a calculated one from the Alexandria database"}, "values": {"plasma_frequency_eV": 3.95, "rms_fermi_velocity_1e5_m_per_s": 4.81, "resistivity_times_mean_free_path_1e-16_ohm_m2": 19.4, "lowest_plasma_frequency_eV": 3.64, "highest_plasma_frequency_eV": 4.1, "resistivity_times_mean_free_path_along_best_axis_1e-16_ohm_m2": 17.4, "resistivity_times_mean_free_path_along_worst_axis_1e-16_ohm_m2": 25.0, "spin_polarisation_of_current_percent": 67}, "ground_state": {"method": "r²SCAN", "program": "dft", "energy_above_hull_meV_per_atom": 111, "magnetic_order": "ferromagnetic"}, "notes_on_the_results": {"notes": ["The plasma frequency is 4.10 eV in the ab plane and 3.64 along c, with a root mean square of 3.95.", "The resistivity times λ is 17.4 × 10⁻¹⁶ Ω m² in the ab plane and 25.0 along c, with a harmonic mean of 19.4.", "The mean plasma frequency is 3.62 eV for the majority spin and 1.60 eV for the minority spin, which add in squares. In these sums the two spins have 0.11 and 0.33 states per eV and atom, with root-mean-square velocities of 8.75 and 2.25 × 10⁵ m/s. With one relaxation time, the current's spin polarisation is 67%, in favour of the majority spin."]}, "run_times": {"this_property": ["r²SCAN single point with band energies, 3 runs (7 atoms, 9×9×9 k-mesh, spin-polarised): from 11 s (bands at 189 k-points) to 16 s (bands at 320 k-points) on 16 vCPUs (AMD EPYC), summing to 40 s.", "BoltzTraP2, band interpolation and Boltzmann transport, 2 runs (7 atoms, 8 bands): 20 s (85 irreducible k-points) and 21 s (189 irreducible k-points) on 4 vCPUs (AMD EPYC).", "Together these used 13 vCPU-minutes."]}}